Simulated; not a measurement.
{"reaction": "Hf(NEt2)(OMe)3 → Hf(OMe)3 + NEt2", "what": "Loss of NEt2 from (diethylamido)trimethoxohafnium as a radical, in the gas", "ligands": {"NEt2": "diethylamido", "OMe": "methoxo"}, "about": "Each species is calculated as one uncharged molecule in vacuum, in its lowest form found, whatever its form in a real solid, liquid or vapour. Molecules are chosen to fill series, and some have never been made.", "series": ["Loss of NEt2 from M(NEt2)(OMe)3 as a radical, in the gas", "Loss of X from Hf(OMe)3X as a radical, in the gas", "Loss of NEt2 from Hf(NEt2)Z3 as a radical, in the gas"], "method": {"program": "The DFT code, in Gaussian basis sets, with all electrons and scalar relativity (X2C).", "structures": "Shapes, conformers and spins were searched with the learned potential OrbMol-v2. The lowest few of each spin were then relaxed in PBE0-D3(BJ), which also gave the harmonic vibrations. That used x2c-TZVPPall on C and H, and the energies' basis on other atoms.", "energies": "Single points on those structures, each with a search for lower electronic states, in x2c-TZVPPall (quadruple zeta from K on) with added diffuse functions, and with no counterpoise correction. Open shells are unrestricted, and so is a singlet where that lowers it. Each species has the spin that is lowest in ωB97M-V, which is the main method. ωB97M(2) is a double hybrid. Its second-order term can fail badly for a partly filled d shell, above all in the first row.", "CCSD(T)": "On restricted Hartree–Fock orbitals, in x2c-TZVPPall, plus MP2's change on going to x2c-QZVPPall with added diffuse functions. Hf to Hg instead have cc-pwCVTZ-PP and cc-pwCVQZ-PP, with core potentials. The valence is correlated, with any shells just under it, and the rest is frozen. It isn't extrapolated to a complete basis.", "thermal_terms": "An ideal gas at 1 bar, of rigid rotors with PBE0-D3(BJ)'s unscaled harmonic vibrations. The entropy of modes under about 100 cm⁻¹ is damped by Grimme's formula. Only one conformer counts, so entropies and free energies of floppy molecules are rough. All the methods share these terms, and the spin–orbit shift.", "charges_and_bond_orders": "Intrinsic charges and spin populations come from the DFT code's own form of intrinsic atomic orbitals, and bond orders are Wiberg–Mayer indices in similar orbitals.", "spin_orbit_coupling": "Its shift is that of self-consistent two-component PBE0, in a triple-zeta basis with spin–orbit core potentials on heavy atoms. A light degenerate radical has its first-order lowering instead, and a free F, Cl or Br atom has its hydride's shift plus that lowering (an atom's from the DFT code's built-in PBE atom)."}, "check_against_measurements": "This reaction counts as unchecked, as the check had too few cases like it. On 30 measured transition metals' bond enthalpies (nearly all to F, Cl or methyl, and none of them to Zr or Hf), ωB97M-V is off by a mean of 18 kJ/mol (4.8%), and passes the marks that were set beforehand.", "check_of_the_search": "Of 139 random reactions that were searched again, with 2.5 times the effort and other random starts, 0 of 263 species and 2 of 32 saddles came out over 4 kJ/mol lower. The largest fall in a barrier was 41 kJ/mol (13%). The reaction enthalpies moved by a mean of 0.1 kJ/mol (0.04%). That leaves out 1 whose repeat hadn't ended.", "products_less_reactants": {"enthalpy_at_298_K_kJ_per_mol": {"ωB97M-V": 372.2, "PBE0-D3(BJ)": 354.3, "r²SCAN-D4": 344.1, "ωB97M(2)": 375.9, "CCSD(T)": 378.4}, "agreement": "The 5 values agree on its sign. They span 34 kJ/mol, or 9% of ωB97M-V's.", "its_parts_kJ_per_mol": {"ωB97M-V electronic energy": 382.0, "spin–orbit shift": 0.2, "PBE0-D3(BJ) zero-point energy": -10.5, "heating to 298 K": 0.5}, "PBE0-D3(BJ)_entropy_at_298_K_J_per_mol_K": 193, "ωB97M-V_Gibbs_energy_at_1_bar_kJ_per_mol": {"298 K": 315, "500 K": 273, "700 K": 231}, "D3(BJ)_dispersion's_part_of_PBE0's_value_kJ_per_mol": 22.1}, "the_broken_bond_in_PBE0-D3(BJ)": {"ligand": "NEt2", "distances_Å": {"Hf–N": 2.045}, "bond_order": 0.92, "relaxed_force_constant_N_per_m": 297, "ligand's_intrinsic_charge_e": -0.36, "ligand's_Bader_charge_e": -0.6, "electronic_energy_to_part_the_unrelaxed_fragments_kJ_per_mol": 397, "their_relaxation_afterwards_kJ_per_mol": {"the rest": -24, "the ligand": -9}}, "ceilings_on_the_rate": {"method": "A rough ceiling, as no path was searched: the equilibrium constant, times the rate at which the two products would rejoin if every collision of hard spheres 5 Å across did so, and at most kT/h. A barrier to rejoining, a change of spin or the need to line up makes the real rate lower, perhaps by powers of ten. It's the forward rate alone, in the high-pressure limit, so a small molecule at a reactor's pressure can be far slower, and a surface far faster. The rates aren't checked against measurements, and an error of 10 kJ/mol changes one 8-fold at 300 °C. The methods share their entropies, whose error can be tenfold too, and isn't in the spread.", "200 °C": {"log10_of_the_rate_per_s": {"ωB97M-V": -21.0, "PBE0-D3(BJ)": -19.1, "r²SCAN-D4": -17.9, "ωB97M(2)": -21.4, "CCSD(T)": -21.7}, "spread_across_methods_in_powers_of_ten": 3.8, "in_ωB97M-V": {"set_by": "the products' parting", "ΔH_kJ_per_mol": 370, "log10_of_the_prefactor_of_exp(−ΔH/RT)_per_s": 19.9}}, "300 °C": {"log10_of_the_rate_per_s": {"ωB97M-V": -13.8, "PBE0-D3(BJ)": -12.2, "r²SCAN-D4": -11.3, "ωB97M(2)": -14.1, "CCSD(T)": -14.4}, "spread_across_methods_in_powers_of_ten": 3.1, "in_ωB97M-V": {"set_by": "the products' parting", "ΔH_kJ_per_mol": 369, "log10_of_the_prefactor_of_exp(−ΔH/RT)_per_s": 19.8}}, "400 °C": {"log10_of_the_rate_per_s": {"ωB97M-V": -8.7, "PBE0-D3(BJ)": -7.4, "r²SCAN-D4": -6.6, "ωB97M(2)": -9.0, "CCSD(T)": -9.2}, "spread_across_methods_in_powers_of_ten": 2.7, "in_ωB97M-V": {"set_by": "the products' parting", "ΔH_kJ_per_mol": 368, "log10_of_the_prefactor_of_exp(−ΔH/RT)_per_s": 19.8}}}, "species": [{"species": "Hf(NEt2)(OMe)3", "name": "(diethylamido)trimethoxohafnium", "formula": "C7H19HfNO3", "spin": "singlet", "starts_relaxed": {"by the learned potential": 48, "by DFT, until clearly higher": 2}, "in_PBE0-D3(BJ)": {"bonds_to_the_centre": [{"ligand": "NEt2", "count": 1, "distances_Å": {"Hf–N": 2.045}, "bond_order": 0.92, "relaxed_force_constant_N_per_m": 297, "ligand's_intrinsic_charge_e": -0.36}, {"ligand": "OMe", "count": 3, "distances_Å": {"Hf–O": 1.922}, "bond_order": 0.95, "relaxed_force_constant_N_per_m": 379, "ligand's_intrinsic_charge_e": -0.4}], "angles_degrees": {"N–Hf–O": [105, 110], "O–Hf–O": [109, 111, 112]}, "centre's_charge_e": {"intrinsic": 1.52, "Bader": 2.63}, "dipole_moment_D": 0.28, "highest_filled_level_eV": -5.85, "orbital_gap_eV": 5.61, "zero_point_energy_kJ_per_mol": 687.7, "entropy_at_298_K_J_per_mol_K": 627, "strongest_harmonic_infrared_bands_[cm⁻¹,km/mol]": [[1225, 1057], [1231, 330], [2964, 185], [2995, 205], [3001, 216]], "atoms_Å": "Hf 0.000 0.000 0.000; C -2.930 -1.704 -2.231; C -2.422 -1.706 -0.795; N -1.978 -0.412 -0.312; C -3.069 0.508 -0.081; C -2.611 1.790 0.587; H -3.798 -1.055 -2.353; H -3.225 -2.711 -2.535; H -2.148 -1.356 -2.910; H -3.213 -2.093 -0.134; H -1.591 -2.414 -0.721; H -3.579 0.766 -1.020; H -3.828 0.024 0.554; H -3.454 2.460 0.761; H -1.891 2.327 -0.038; H -2.143 1.586 1.554; C 0.349 0.401 3.248; O 0.347 0.229 1.876; H 0.693 1.407 3.514; H 1.016 -0.322 3.731; H -0.655 0.264 3.666; C 0.803 2.825 -1.503; O 0.504 1.604 -0.927; H 1.059 2.706 -2.561; H -0.051 3.510 -1.438; H 1.653 3.298 -0.999; C 1.802 -2.512 -1.117; O 0.932 -1.529 -0.676; H 2.447 -2.136 -1.919; H 1.243 -3.370 -1.506; H 2.442 -2.866 -0.301"}}, {"species": "Hf(OMe)3", "name": "trimethoxohafnium", "formula": "C3H9HfO3", "spin": "doublet", "⟨S²⟩_in_ωB97M-V": 0.751, "starts_relaxed": {"by the learned potential": 32, "by DFT, until clearly higher": 1}, "in_PBE0-D3(BJ)": {"bonds_to_the_centre": [{"ligand": "OMe", "count": 3, "distances_Å": {"Hf–O": 1.909}, "bond_order": 1.01, "relaxed_force_constant_N_per_m": 411, "ligand's_intrinsic_charge_e": -0.38}], "angles_degrees": {"O–Hf–O": [120]}, "centre's_charge_e": {"intrinsic": 1.15, "Bader": 2.07}, "centre's_intrinsic_spin_population": 1.04, "dipole_moment_D": 0.01, "highest_filled_level_eV": -4.47, "orbital_gap_eV": 3.16, "zero_point_energy_kJ_per_mol": 324.6, "entropy_at_298_K_J_per_mol_K": 483, "strongest_harmonic_infrared_bands_[cm⁻¹,km/mol]": [[174, 31], [493, 152], [1222, 1393], [3010, 346], [3079, 203]], "atoms_Å": "Hf 0.000 0.000 0.000; C -3.050 -1.047 0.682; O -1.767 -0.606 0.394; H -3.733 -0.807 -0.138; H -3.430 -0.573 1.593; H -3.061 -2.131 0.830; C 1.439 -0.848 -2.841; O 0.834 -0.495 -1.644; H 0.697 -1.205 -3.563; H 2.171 -1.646 -2.682; H 1.959 0.009 -3.280; C 1.607 1.897 2.164; O 0.934 1.097 1.252; H 0.916 2.586 2.661; H 2.382 2.488 1.666; H 2.087 1.282 2.932"}}, {"species": "NEt2", "name": "diethylaminyl radical", "formula": "C4H10N", "smiles": "CC[N]CC", "spin": "doublet", "⟨S²⟩_in_ωB97M-V": 0.754}], "run_times": ["search over shapes, conformers and spins, with the learned potential OrbMol-v2, 3 runs (15 to 31 atoms): 29 to 467 s each on 4 vCPUs (AMD EPYC).", "PBE0-D3(BJ) relaxations and vibrations, in the DFT code (31 atoms): 651 s on 16 vCPUs (AMD EPYC).", "single points in four functionals, with PBE0's charges and bond orders, in the DFT code (31 atoms): 185 s on 16 vCPUs (AMD EPYC).", "PBE0-D3(BJ) relaxations and vibrations, in the DFT code (16 atoms): 288 s on 8 vCPUs (AMD EPYC).", "single points in four functionals, with PBE0's charges and bond orders, in the DFT code (16 atoms): 140 s on 8 vCPUs (AMD EPYC).", "PBE0-D3(BJ) relaxations and vibrations, in the DFT code (15 atoms): 48 s on 4 vCPUs (AMD EPYC).", "single points in four functionals, with PBE0's charges and bond orders, in the DFT code (15 atoms): 64 s on 4 vCPUs (AMD EPYC).", "PBE0 single points without and with spin–orbit coupling, in the DFT code (31 atoms): 28 s on 16 vCPUs (AMD EPYC).", "CCSD(T) in a triple-zeta basis, and MP2 in a quadruple-zeta one, in the DFT code (31 atoms): 55 s on one H200.", "PBE0 single points without and with spin–orbit coupling, in the DFT code (16 atoms): 48 s on 8 vCPUs (AMD EPYC).", "CCSD(T) in a triple-zeta basis, and MP2 in a quadruple-zeta one, in the DFT code, in which at least one calculation stopped for want of memory (16 atoms): 110 s on 16 vCPUs (AMD EPYC).", "CCSD(T) in a triple-zeta basis, and MP2 in a quadruple-zeta one, in the DFT code (16 atoms): 1,003 s on 32 vCPUs (AMD EPYC).", "PBE0 single points without and with spin–orbit coupling, in the DFT code (15 atoms): 57 s on 4 vCPUs (AMD EPYC).", "CCSD(T) in a triple-zeta basis, and MP2 in a quadruple-zeta one, in the DFT code (15 atoms): 129 s on 16 vCPUs (AMD EPYC).", "PBE0-D3(BJ) single points of the two unrelaxed fragments, in the DFT code (16 atoms): 19 s on 8 vCPUs (AMD EPYC)."]}